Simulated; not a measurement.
{"formula": "(H3O)CdCl3", "space_group": "Pnma", "property": "surface energy and band edges", "of": {"face": "(1 0 1)", "termination": "Cl, with 2 Cl at 0.27 Å beneath it as cut"}, "method": {"name": "r²SCAN+rVV10 on a slab, with HSE06 for the band edges that are marked so", "program": "dft", "known_error": "In our tests on ten faces, ionisation energies were on average 0.4 eV off in HSE06 and 0.8 in r²SCAN, and up to 1.1 and 1.7 too low (MgO), and seven faces' affinities 0.3 and 0.4 eV off on average, and up to 0.9 and 1.2; the surface energy is untested."}, "notes": ["Layers, chains or molecules can stay where the learned potential left them, with forces under the limit, so the outer atoms' moves are unsure.", "The cut breaks 8.6 Cd–Cl (2.65 to 2.81 Å) bonds per nm², for the two new faces together.", "The slab is bare and stoichiometric. A learned potential (PET-OMat) chose its cut and starting positions, from which r²SCAN+rVV10 relaxed it, with its middle held. A reconstruction may have been missed.", "The remaining notes are on the crystal's structure and ground state.", "The gap in r²SCAN+rVV10 is typically 20 to 30% too narrow, by our tests."], "caution": "The crystal's structure or ground state is in some doubt; see the notes after the results.", "values": {"surface_energy_J_per_m2": 0.26, "ionisation_energy_eV": 7.88, "electron_affinity_eV": 3.74, "ionisation_energy_hse06_eV": 8.45, "electron_affinity_hse06_eV": 3.47, "gap_at_face_eV": 4.14, "tensile_surface_stress_averaged_over_directions_N_per_m": 0.4, "outer_atoms_move_out_from_slab_middle_A": {"Cl": 0.5}}, "structure": {"cell": {"a": 8.803, "b": 4.044, "c": 14.829}, "sites": [["Cd", "4c", 0.2025, 0.25, 0.026], ["O", "4c", 0.4505, 0.25, 0.799], ["H", "4c", 0.4374, 0.25, 0.7321], ["H", "8d", 0.0197, 0.0546, 0.6883], ["Cl", "4c", -0.0153, 0.25, 0.9031], ["Cl", "4c", 0.1566, 0.25, 0.4635], ["Cl", "4c", 0.3108, 0.25, 0.1891]], "relaxed_in": "r²SCAN+rVV10", "starting_structure": "a calculated one from the Materials Project", "slab": {"atoms": 96, "thickness_A": 22.7, "surface_cell": {"a": 4.04, "b": 17.25, "gamma": 90.0}}}, "ground_state": {"method": "r²SCAN+rVV10", "program": "dft", "energy_above_hull_meV_per_atom": 26, "magnetic_order": "none"}, "notes_on_the_results": {"notes": ["The remaining notes are on the crystal's structure and ground state.", "The crystal's relaxation moved far from the starting structure."]}, "run_times": {"this_property": ["The learned potential PET-OMat, first guess at the structure, which DFT may not use (32 atoms): 12 s on 4 vCPUs (AMD EPYC).", "The learned potential PET-OMat, screening and relaxations of candidate slabs, 3 runs (at most 128 atoms): from 3.8 min (1 face) to 24 min (13 faces) on 16 vCPUs (AMD EPYC), summing to 32 min.", "r²SCAN+rVV10 relaxation in a fixed cell, 8 runs (cell with vacuum): from 22 s (32 atoms, 8 k-points, 7 steps) to 2.2 min (96 atoms, 4 k-points, 17 steps) on 16 vCPUs (AMD EPYC), summing to 6.6 min.", "r²SCAN+rVV10 single point, 12 runs: from 8 s (32 atoms, 40 k-points) to 49 s (96 atoms, 6 k-points, cell with vacuum) on 16 vCPUs (AMD EPYC), summing to 4.3 min.", "r²SCAN+rVV10 single point, 3 runs (32 atoms): from 16 s (30 k-points) to 19 s (6 k-points, cell with vacuum) on 4 vCPUs (AMD EPYC), summing to 53 s.", "r²SCAN+rVV10 single point with band energies, 3 runs (cell with vacuum): from 57 s (64 atoms, 15 k-points, bands at 26 k-points) to 75 s (96 atoms, 10 k-points, bands at 21 k-points) on 16 vCPUs (AMD EPYC), summing to 3.2 min.", "r²SCAN+rVV10 single point with band energies, 2 runs (32 atoms, bands at 1 k-point): 14 s (18 k-points) and 14 s (20 k-points) on 4 vCPUs (AMD EPYC).", "HSE06 single point with band energies (32 atoms, 18 k-points, bands at 1 k-point): 23 s on 16 vCPUs (AMD EPYC).", "HSE06 single point, 3 runs (cell with vacuum): from 32 s (32 atoms, 6 k-points) to 48 s (64 atoms, 3 k-points) on 16 vCPUs (AMD EPYC), summing to 1.9 min.", "Together these used 13 vCPU-hours.", "These runs were for 5 cuts of its faces together."]}}